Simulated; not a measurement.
{"material": "amorphous Si₅₉Ca₁₈P₁₇Al₆ oxide", "nominal_atomic_percent": {"Al": 2.09, "Ca": 6.26, "O": 65.22, "P": 5.91, "Si": 20.52}, "how_its_cells_were_made": "The learned potential PET-MAD-S 1.6 cooled 6 melts of about 101 atoms (starting temperature 3700 to 4400 K) at 82 to 97 K/ps, with its pressure corrected to DFT's, to 45% of their starting temperature, and then to 300 K in a few ps. VASP, in r²SCAN+rVV10 without spin, then relaxed each glass's atoms and volume at 0 K. Springs kept the hot anions from pairing. So fast a quench leaves more disorder than a real glass has, and the composition may really crystallise or unmix.", "cell": "Number 1 of 6. One cell's values scatter about the glass's.", "atoms_in_the_cell": {"Al": 2, "Ca": 6, "O": 64, "P": 6, "Si": 20}, "structure": {"method": "A learned potential's quench, last relaxed in r²SCAN+rVV10 by our DFT code.", "cubic_cell_side_angstrom": 11.339, "positions_angstrom": {"Al": [[6.05, 5.23, 1.67], [8.84, 8.62, 6.4]], "Ca": [[7.98, 9.35, 10.16], [10.03, 2.28, 7.69], [9.74, 10.16, 3.53], [5.99, 10.48, 7.58], [7.53, 1.45, 1.81], [0.96, 8.93, 0.23]], "O": [[10.32, 9.2, 1.52], [1.11, 7.3, 6.04], [10.42, 9.77, 10.07], [7.2, 11.0, 3.33], [6.8, 5.61, 0.16], [2.12, 3.62, 4.9], [4.06, 2.55, 9.02], [10.14, 4.45, 6.84], [9.17, 4.9, 10.53], [0.15, 1.94, 5.56], [3.73, 7.88, 5.0], [6.27, 1.76, 11.24], [5.4, 3.61, 1.76], [5.54, 9.83, 4.92], [3.33, 7.4, 7.5], [3.24, 4.94, 8.51], [9.07, 7.3, 2.86], [2.6, 1.05, 5.04], [0.53, 2.61, 3.11], [4.36, 0.51, 7.28], [2.77, 8.0, 1.38], [9.08, 5.4, 4.79], [11.13, 6.79, 1.2], [7.74, 6.76, 9.27], [9.6, 1.15, 3.57], [5.85, 8.87, 9.27], [2.84, 3.66, 2.25], [4.88, 8.56, 2.75], [5.56, 6.05, 7.82], [9.07, 9.55, 7.97], [8.04, 9.3, 4.89], [4.16, 6.87, 9.89], [0.37, 4.31, 0.61], [1.71, 3.38, 9.88], [8.35, 2.92, 9.16], [8.78, 7.38, 0.17], [7.18, 5.41, 2.97], [2.34, 10.92, 0.24], [7.01, 0.1, 9.35], [3.05, 10.07, 3.83], [4.84, 11.16, 10.55], [7.09, 10.81, 0.38], [9.72, 4.88, 2.32], [3.24, 9.25, 9.94], [7.84, 5.42, 6.96], [2.56, 0.44, 9.18], [0.54, 11.32, 3.84], [10.58, 2.91, 10.03], [2.18, 2.23, 7.28], [10.69, 0.14, 8.15], [4.64, 6.31, 1.8], [0.89, 1.73, 0.47], [3.56, 1.92, 0.51], [8.8, 2.73, 0.43], [7.24, 8.02, 6.98], [7.19, 0.06, 5.89], [0.16, 9.03, 8.01], [3.82, 4.3, 11.09], [10.49, 9.25, 5.6], [1.97, 9.48, 6.25], [5.07, 8.37, 0.39], [2.51, 0.81, 2.49], [0.92, 5.19, 3.03], [9.7, 7.0, 6.58]], "P": [[6.36, 0.38, 10.7], [9.27, 5.55, 6.34], [9.06, 3.3, 10.41], [10.43, 10.06, 8.58], [7.02, 10.48, 4.72], [4.24, 7.75, 1.56]], "Si": [[2.18, 0.06, 3.86], [8.69, 5.74, 3.26], [2.28, 1.06, 0.95], [3.97, 3.39, 1.09], [4.3, 9.12, 4.14], [0.58, 3.08, 10.96], [7.05, 6.64, 7.77], [11.08, 1.49, 3.99], [3.3, 10.84, 10.23], [0.45, 8.79, 6.4], [2.62, 7.95, 6.18], [4.08, 6.29, 8.39], [1.78, 2.26, 5.74], [8.07, 6.09, 10.71], [1.66, 3.78, 3.34], [3.26, 3.79, 9.65], [11.21, 5.26, 1.8], [9.77, 7.71, 1.45], [3.37, 1.39, 8.09], [4.64, 8.38, 10.14]]}}, "density": {"method": "The volume that VASP's r²SCAN+rVV10 gave after the learned potential's quench.", "known_error": "It was 4% from the measured density (root mean square) in 45 oxide glasses and dense films.", "g_per_cm3": 2.35}, "thermal_conductivity": {"method": "Calculated by the harmonic theory of Allen and Feldman, in r²SCAN+rVV10 without spin, by our plane-wave PAW DFT code. That relaxed the cell's atoms again at its volume, to 0.003 eV/Å, and found its force constants by perturbation theory, at 500 eV and Γ. They were interpolated to 4×4×4 wavevectors, with the long-ranged forces of the Born charges. A mode's diffusivity sums its couplings to the others by the heat flux, and we gave that sum's delta function a Gaussian's standard deviation of 1.5 meV, which is four spacings of the lower half of the modes. The modes have Bose–Einstein statistics, and the structure is frozen at every temperature. Anharmonicity, the long free paths of sound waves, any electrons' heat and a film's interfaces are left out.", "known_error": "It usually reads low, and it failed its check on films. For about 55 bulk oxide glasses at room temperature, it gave a median 0.8 of the measured value, and 0.65 to 1.1 for eight in ten. About a quarter of those were measured as diffusivities, which we multiplied by our own heat capacities. For 19 oxide and nitride films the median was 0.8 too, but that range was 0.5 to 1.6, and it predicted the changes between one laboratory's films no better than assuming none. In–Zn and In–Ga–Zn oxides read 0.45 to 0.75, and no oxide of Hf or Zr could be checked. Other temperatures are nearly unchecked, and the cold values can be much lower still, as Si₃N₄'s was at 100 K.", "at_300_k_w_per_m_k": 0.691, "along_x_y_and_z_at_300_k_w_per_m_k": [0.706, 0.592, 0.775], "by_temperature_w_per_m_k": {"100 K": 0.374, "150 K": 0.5, "200 K": 0.585, "250 K": 0.645, "300 K": 0.691, "400 K": 0.755, "500 K": 0.797, "600 K": 0.824}}, "dielectric_response": {"method": "Perturbation theory in r²SCAN+rVV10 by our DFT code, on a shifted 2×2×2 mesh, with the ions' part from the harmonic modes at Γ. One soft mode can dominate that part in a cell.", "known_error": "These weren't themselves checked against measurements. In 356 oxide cells both constants were a median 2% above those of a method in VASP, whose static constant erred by about 25% against measured oxides. That one was 1.6 to 1.8 times too high for five of nine films with much La or Zr, and only 0.4 to 0.6 of the four highest measured constants, those of Nb₂O₅, SrTa₂O₆, LaLuO₃ and a bismuth borate.", "electronic_dielectric_constant": 2.25, "static_dielectric_constant": 5.32, "mean_born_charges_e": {"Al": 2.78, "Ca": 2.38, "O": -1.59, "P": 3.33, "Si": 3.12}}, "run_times": ["r²SCAN+rVV10 relaxation, perturbation theory with a field and Allen–Feldman sums in our DFT code (98 atoms): 434 s on 16 vCPUs (AMD EPYC)."]}